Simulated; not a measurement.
{"material": "Si₀.₂₁₈₇₅Ge₀.₇₈₁₂₅/Si₀.₅₉₃₇₅Ge₀.₄₀₆₂₅ on Si₀.₉₆₈₇₅Sn₀.₀₃₁₂₅(001)", "family": "junctions of silicon, germanium and tin", "design": {"substrate": "Si0.96875Sn0.03125", "face": "001", "first": "Si0.21875Ge0.78125", "second": "Si0.59375Ge0.40625"}, "junction": "Si₀.₂₁₈₇₅Ge₀.₇₈₁₂₅/Si₀.₅₉₃₇₅Ge₀.₄₀₆₂₅ on Si₀.₉₆₈₇₅Sn₀.₀₃₁₂₅(001)", "substrate": "Si0.96875Sn0.03125", "face": "001", "method": "VASP. Each layer is strained to the substrate's lattice and relaxed in r²SCAN+rVV10. Its band edges are HSE06's, plus the shift that spin–orbit coupling gives the valence edge in r²SCAN. A superlattice of the two, relaxed in r²SCAN, lines them up. An alloy's conduction edge is the centre of its lowest unfolded valley. Its valence edge comes from the centre of its cell's three top levels, split again by the standard three-band formula, with its parents' calculated splitting under this strain and the cell's own strength of spin–orbit coupling.", "check_against_measurements": {"summary": "Against 19 measured junctions on (001), the barrier for holes missed by 0.10 eV on average, which passed narrowly. Most were measured by only one laboratory each, 17 have pure silicon as one side, and only three differ in tin, by up to 10%. The four barriers for electrons all join silicon to alloys with at most 35% germanium, so those in germanium-rich or tin alloys are unchecked, as are junctions of germanium with its tin alloys, the (110) face and the gaps.", "properties": {"barrier for holes": {"bar": "met", "least_change_taken_as_resolved": "0.2 eV"}, "barrier for electrons": {"bar": "missed, with only four measured junctions against the six needed, though those were 0.05 eV off on average", "least_change_taken_as_resolved": "0.2 eV"}}}, "limits": "The atoms are at rest and the interfaces abrupt. Each layer is taken as coherent and uniform, whether or not it could be grown so. This method's gaps are mostly too small, by up to about 0.3 eV in cubic III–V compounds, 0.5 in cubic II–VI ones and 0.9 in ZnO, so it can close a narrow gap that is really open. Against the centre of the top levels in cells of 256 atoms, in r²SCAN without spin–orbit coupling, an alloy's valence edge was mostly within 0.04 eV, but up to 0.12 too low in alloys of very unlike anions, whose highest, partly localised level lay up to 0.18 above it. The small cell also mixes the valleys, so the conduction edge can lie 0.3 eV above the cell's lowest level, and is then uncertain by about 0.1.", "definition": "A barrier is the step in energy that a carrier meets in passing from the first layer into the second, as the mean of the superlattice's two interfaces. For electrons it is the second layer's conduction edge less the first's, and for holes the first layer's valence edge less the second's.", "barriers_eV": {"HSE06": {"electrons": -0.15, "holes": 0.362}, "HSE06 with spin–orbit coupling": {"electrons": -0.15, "holes": 0.391}}, "alignment_as_calculated": "of type II, with electrons in the second layer and holes in the first, whose edges lie 0.52 eV apart, though its smaller barrier is near enough to zero for the method's error to change the type", "first_layer": {"material": "Si0.21875Ge0.78125", "cell": "one special quasirandom structure of 32 atoms", "unstrained_a_by_Vegards_law_A": 5.602, "mean_strain_in_plane_percent": -2.43, "strain_along_growth_axis_percent": 1.61, "mean_tensile_stress_in_plane_GPa": -3.9, "mean_bond_lengths_A": {"Ge–Ge": 2.417, "Si–Ge": 2.377, "Si–Si": 2.346}, "band_gap_eV": {"HSE06": 0.747, "HSE06 with spin–orbit coupling": 0.666}, "HSE06_valleys_above_conduction_edge_eV": {"Δ": [0.0, 0.0, 0.36], "X": [0.16, 0.15, 0.47], "L": [0.3, 0.28, 0.29, 0.27], "Γ": [1.05]}, "splitting_of_top_two_valence_bands_from_its_parents_under_this_strain_eV": 0.122, "small_cells_own_highest_level_above_the_valence_edge_eV": -0.0, "structure_before_relaxing": {"cell_A": [[7.73, 0.0, 0.0], [0.0, 7.73, 0.0], [0.0, 0.0, 11.466]], "symbols": ["Ge", "Si", "Ge", "Si", "Ge", "Si", "Ge", "Si", "Ge", "Ge", "Si", "Ge", "Ge", "Ge", "Ge", "Ge", "Si", "Si", "Ge", "Ge", "Ge", "Ge", "Ge", "Ge", "Ge", "Ge", "Ge", "Ge", "Ge", "Ge", "Ge", "Ge"], "positions_A": [[0.0, 0.0, 0.717], [1.933, 0.0, 2.15], [1.933, 1.933, 3.583], [0.0, 1.933, 5.016], [0.0, 0.0, 6.45], [1.933, 0.0, 7.883], [1.933, 1.933, 9.316], [0.0, 1.933, 10.749], [0.0, 3.865, 0.717], [1.933, 3.865, 2.15], [1.933, 5.798, 3.583], [0.0, 5.798, 5.016], [0.0, 3.865, 6.45], [1.933, 3.865, 7.883], [1.933, 5.798, 9.316], [0.0, 5.798, 10.749], [3.865, 0.0, 0.717], [5.798, 0.0, 2.15], [5.798, 1.933, 3.583], [3.865, 1.933, 5.016], [3.865, 0.0, 6.45], [5.798, 0.0, 7.883], [5.798, 1.933, 9.316], [3.865, 1.933, 10.749], [3.865, 3.865, 0.717], [5.798, 3.865, 2.15], [5.798, 5.798, 3.583], [3.865, 5.798, 5.016], [3.865, 3.865, 6.45], [5.798, 3.865, 7.883], [5.798, 5.798, 9.316], [3.865, 5.798, 10.749]]}, "structure_after_relaxing": {"cell_A": [[7.73, 0.0, 0.0], [0.0, 7.73, 0.0], [0.0, 0.0, 11.385]], "symbols": ["Ge", "Si", "Ge", "Si", "Ge", "Si", "Ge", "Si", "Ge", "Ge", "Si", "Ge", "Ge", "Ge", "Ge", "Ge", "Si", "Si", "Ge", "Ge", "Ge", "Ge", "Ge", "Ge", "Ge", "Ge", "Ge", "Ge", "Ge", "Ge", "Ge", "Ge"], "positions_A": [[0.004, 0.022, 0.74], [1.949, -0.017, 2.135], [1.91, 1.9, 3.553], [0.004, 1.916, 4.969], [0.03, 0.023, 6.398], [1.924, 0.009, 7.826], [1.91, 1.898, 9.26], [0.01, 1.917, 10.684], [0.01, 3.84, 0.689], [1.925, 3.883, 2.159], [1.931, 5.828, 3.525], [0.029, 5.815, 4.946], [0.003, 3.843, 6.361], [1.928, 3.858, 7.832], [1.933, 5.833, 9.233], [0.005, 5.809, 10.68], [3.86, 0.002, 0.767], [5.781, 0.008, 2.112], [5.822, 1.896, 3.557], [3.862, 1.922, 4.974], [3.835, 0.0, 6.426], [5.805, 0.004, 7.822], [5.82, 1.924, 9.287], [3.856, 1.893, 10.707], [3.856, 3.864, 0.717], [5.806, 3.857, 2.135], [5.798, 5.834, 3.528], [3.835, 5.811, 4.951], [3.862, 3.867, 6.391], [5.802, 3.86, 7.827], [5.797, 5.804, 9.257], [3.86, 5.837, 10.703]]}}, "second_layer": {"material": "Si0.59375Ge0.40625", "cell": "one special quasirandom structure of 32 atoms", "unstrained_a_by_Vegards_law_A": 5.521, "mean_strain_in_plane_percent": -1.0, "strain_along_growth_axis_percent": 0.49, "mean_tensile_stress_in_plane_GPa": -1.5, "mean_bond_lengths_A": {"Ge–Ge": 2.422, "Si–Ge": 2.387, "Si–Si": 2.348}, "band_gap_eV": {"HSE06": 0.96, "HSE06 with spin–orbit coupling": 0.907}, "HSE06_valleys_above_conduction_edge_eV": {"Δ": [0.0, 0.0, 0.11], "X": [0.13, 0.13, 0.21], "L": [0.65, 0.64, 0.66, 0.64], "Γ": [1.91]}, "splitting_of_top_two_valence_bands_from_its_parents_under_this_strain_eV": 0.063, "small_cells_own_highest_level_above_the_valence_edge_eV": 0.004, "structure_before_relaxing": {"cell_A": [[7.73, 0.0, 0.0], [0.0, 7.73, 0.0], [0.0, 0.0, 11.146]], "symbols": ["Ge", "Si", "Si", "Si", "Ge", "Ge", "Si", "Si", "Ge", "Si", "Si", "Si", "Si", "Si", "Si", "Ge", "Ge", "Si", "Ge", "Si", "Si", "Ge", "Ge", "Ge", "Si", "Si", "Si", "Ge", "Si", "Ge", "Ge", "Si"], "positions_A": [[0.0, 0.0, 0.697], [1.933, 0.0, 2.09], [1.933, 1.933, 3.483], [0.0, 1.933, 4.877], [0.0, 0.0, 6.27], [1.933, 0.0, 7.663], [1.933, 1.933, 9.056], [0.0, 1.933, 10.45], [0.0, 3.865, 0.697], [1.933, 3.865, 2.09], [1.933, 5.798, 3.483], [0.0, 5.798, 4.877], [0.0, 3.865, 6.27], [1.933, 3.865, 7.663], [1.933, 5.798, 9.056], [0.0, 5.798, 10.45], [3.865, 0.0, 0.697], [5.798, 0.0, 2.09], [5.798, 1.933, 3.483], [3.865, 1.933, 4.877], [3.865, 0.0, 6.27], [5.798, 0.0, 7.663], [5.798, 1.933, 9.056], [3.865, 1.933, 10.45], [3.865, 3.865, 0.697], [5.798, 3.865, 2.09], [5.798, 5.798, 3.483], [3.865, 5.798, 4.877], [3.865, 3.865, 6.27], [5.798, 3.865, 7.663], [5.798, 5.798, 9.056], [3.865, 5.798, 10.45]]}, "structure_after_relaxing": {"cell_A": [[7.73, 0.0, 0.0], [0.0, 7.73, 0.0], [0.0, 0.0, 11.096]], "symbols": ["Ge", "Si", "Si", "Si", "Ge", "Ge", "Si", "Si", "Ge", "Si", "Si", "Si", "Si", "Si", "Si", "Ge", "Ge", "Si", "Ge", "Si", "Si", "Ge", "Ge", "Ge", "Si", "Si", "Si", "Ge", "Si", "Ge", "Ge", "Si"], "positions_A": [[0.015, 0.026, 0.719], [1.929, 0.003, 2.136], [1.943, 1.94, 3.473], [0.032, 1.964, 4.838], [0.014, -0.007, 6.188], [1.958, -0.0, 7.648], [1.912, 1.964, 9.011], [0.029, 1.938, 10.399], [0.01, 3.84, 0.725], [1.956, 3.863, 2.11], [1.913, 5.791, 3.452], [0.009, 5.765, 4.817], [0.038, 3.872, 6.21], [1.93, 3.864, 7.619], [1.964, 5.765, 9.005], [0.033, 5.794, 10.391], [3.851, -0.031, 0.726], [5.802, -0.02, 2.105], [5.787, 1.943, 3.479], [3.832, 1.937, 4.866], [3.85, 0.025, 6.212], [5.771, 0.004, 7.595], [5.82, 1.941, 9.032], [3.834, 1.965, 10.426], [3.854, 3.893, 0.73], [5.773, 3.886, 2.08], [5.819, 5.787, 3.457], [3.858, 5.795, 4.844], [3.829, 3.841, 6.232], [5.801, 3.861, 7.566], [5.763, 5.788, 9.025], [3.831, 5.765, 10.42]]}}, "superlattice_before_relaxing": {"cell_A": [[7.73, 0.0, 0.0], [0.0, 7.73, 0.0], [0.0, 0.0, 33.721]], "symbols": ["Ge", "Si", "Ge", "Si", "Ge", "Si", "Ge", "Si", "Ge", "Ge", "Si", "Ge", "Ge", "Ge", "Ge", "Ge", "Si", "Si", "Ge", "Ge", "Ge", "Ge", "Ge", "Ge", "Ge", "Ge", "Ge", "Ge", "Ge", "Ge", "Ge", "Ge", "Ge", "Si", "Ge", "Si", "Ge", "Ge", "Si", "Ge", "Si", "Si", "Ge", "Ge", "Ge", "Ge", "Ge", "Ge", "Ge", "Si", "Si", "Si", "Ge", "Ge", "Si", "Si", "Ge", "Si", "Si", "Si", "Si", "Si", "Si", "Ge", "Ge", "Si", "Ge", "Si", "Si", "Ge", "Ge", "Ge", "Si", "Si", "Si", "Ge", "Si", "Ge", "Ge", "Si", "Ge", "Si", "Si", "Si", "Ge", "Si", "Si", "Si", "Ge", "Si", "Ge", "Si", "Si", "Si", "Si", "Ge"], "positions_A": [[0.004, 0.022, 0.74], [1.949, 7.713, 2.135], [1.91, 1.9, 3.553], [0.004, 1.916, 4.969], [0.03, 0.023, 6.398], [1.924, 0.009, 7.826], [1.91, 1.898, 9.26], [0.01, 1.917, 10.684], [0.01, 3.84, 0.689], [1.925, 3.883, 2.159], [1.931, 5.828, 3.525], [0.029, 5.815, 4.946], [0.003, 3.843, 6.361], [1.928, 3.858, 7.832], [1.933, 5.833, 9.233], [0.005, 5.809, 10.68], [3.86, 0.002, 0.767], [5.781, 0.008, 2.112], [5.822, 1.896, 3.557], [3.862, 1.922, 4.974], [3.835, 0.0, 6.426], [5.805, 0.004, 7.822], [5.82, 1.924, 9.287], [3.856, 1.893, 10.707], [3.856, 3.864, 0.717], [5.806, 3.857, 2.135], [5.798, 5.834, 3.528], [3.835, 5.811, 4.951], [3.862, 3.867, 6.391], [5.802, 3.86, 7.827], [5.797, 5.804, 9.257], [3.86, 5.837, 10.703], [0.004, 0.022, 12.124], [1.949, 7.713, 13.52], [1.91, 1.9, 14.938], [0.004, 1.916, 16.354], [0.01, 3.84, 12.073], [1.925, 3.883, 13.544], [1.931, 5.828, 14.909], [0.029, 5.815, 16.33], [3.86, 0.002, 12.152], [5.781, 0.008, 13.497], [5.822, 1.896, 14.942], [3.862, 1.922, 16.359], [3.856, 3.864, 12.102], [5.806, 3.857, 13.519], [5.798, 5.834, 14.912], [3.835, 5.811, 16.335], [0.015, 0.026, 17.796], [1.929, 0.003, 19.213], [1.943, 1.94, 20.55], [0.032, 1.964, 21.915], [0.014, 7.723, 23.264], [1.958, 7.73, 24.725], [1.912, 1.964, 26.088], [0.029, 1.938, 27.476], [0.01, 3.84, 17.802], [1.956, 3.863, 19.187], [1.913, 5.791, 20.529], [0.009, 5.765, 21.894], [0.038, 3.872, 23.287], [1.93, 3.864, 24.696], [1.964, 5.765, 26.082], [0.033, 5.794, 27.468], [3.851, 7.699, 17.803], [5.802, 7.71, 19.182], [5.787, 1.943, 20.556], [3.832, 1.937, 21.943], [3.85, 0.025, 23.289], [5.771, 0.004, 24.672], [5.82, 1.941, 26.109], [3.834, 1.965, 27.503], [3.854, 3.893, 17.807], [5.773, 3.886, 19.157], [5.819, 5.787, 20.534], [3.858, 5.795, 21.921], [3.829, 3.841, 23.308], [5.801, 3.861, 24.643], [5.763, 5.788, 26.102], [3.831, 5.765, 27.496], [0.015, 0.026, 28.892], [1.929, 0.003, 30.309], [1.943, 1.94, 31.646], [0.032, 1.964, 33.011], [0.01, 3.84, 28.898], [1.956, 3.863, 30.283], [1.913, 5.791, 31.625], [0.009, 5.765, 32.99], [3.851, 7.699, 28.899], [5.802, 7.71, 30.278], [5.787, 1.943, 31.652], [3.832, 1.937, 33.039], [3.854, 3.893, 28.903], [5.773, 3.886, 30.253], [5.819, 5.787, 31.63], [3.858, 5.795, 33.017]]}, "superlattice_after_relaxing": {"cell_A": [[7.73, 0.0, 0.0], [0.0, 7.73, 0.0], [0.0, 0.0, 33.721]], "symbols": ["Ge", "Si", "Ge", "Si", "Ge", "Si", "Ge", "Si", "Ge", "Ge", "Si", "Ge", "Ge", "Ge", "Ge", "Ge", "Si", "Si", "Ge", "Ge", "Ge", "Ge", "Ge", "Ge", "Ge", "Ge", "Ge", "Ge", "Ge", "Ge", "Ge", "Ge", "Ge", "Si", "Ge", "Si", "Ge", "Ge", "Si", "Ge", "Si", "Si", "Ge", "Ge", "Ge", "Ge", "Ge", "Ge", "Ge", "Si", "Si", "Si", "Ge", "Ge", "Si", "Si", "Ge", "Si", "Si", "Si", "Si", "Si", "Si", "Ge", "Ge", "Si", "Ge", "Si", "Si", "Ge", "Ge", "Ge", "Si", "Si", "Si", "Ge", "Si", "Ge", "Ge", "Si", "Ge", "Si", "Si", "Si", "Ge", "Si", "Si", "Si", "Ge", "Si", "Ge", "Si", "Si", "Si", "Si", "Ge"], "positions_A": [[0.006, -0.007, 0.699], [1.945, 7.708, 2.114], [1.902, 1.901, 3.529], [0.006, 1.916, 4.96], [0.031, 0.022, 6.39], [1.924, 0.009, 7.821], [1.909, 1.896, 9.261], [0.011, 1.914, 10.691], [0.004, 3.872, 0.662], [1.923, 3.891, 2.137], [1.935, 5.829, 3.513], [0.028, 5.816, 4.93], [0.004, 3.845, 6.353], [1.928, 3.858, 7.828], [1.932, 5.835, 9.233], [0.006, 5.811, 10.688], [3.858, 0.021, 0.744], [5.785, 0.01, 2.086], [5.83, 1.893, 3.541], [3.861, 1.92, 4.953], [3.834, 0.004, 6.418], [5.805, 0.004, 7.818], [5.822, 1.923, 9.288], [3.855, 1.892, 10.71], [3.861, 3.845, 0.698], [5.808, 3.857, 2.121], [5.794, 5.838, 3.511], [3.836, 5.813, 4.943], [3.862, 3.864, 6.381], [5.803, 3.859, 7.824], [5.797, 5.805, 9.259], [3.859, 5.837, 10.707], [0.004, 0.024, 12.144], [1.956, 7.716, 13.538], [1.919, 1.899, 14.968], [-0.003, 1.916, 16.364], [0.013, 3.837, 12.08], [1.926, 3.879, 13.559], [1.935, 5.827, 14.924], [0.03, 5.815, 16.339], [3.861, 0.002, 12.159], [5.774, 0.008, 13.516], [5.812, 1.903, 14.958], [3.869, 1.946, 16.408], [3.853, 3.863, 12.107], [5.805, 3.855, 13.522], [5.795, 5.826, 14.925], [3.835, 5.784, 16.359], [0.003, 0.024, 17.798], [1.924, 0.006, 19.21], [1.937, 1.946, 20.542], [0.033, 1.968, 21.916], [0.014, 7.721, 23.261], [1.958, 7.73, 24.725], [1.913, 1.967, 26.089], [0.032, 1.943, 27.481], [0.005, 3.843, 17.759], [1.951, 3.859, 19.16], [1.911, 5.785, 20.514], [0.013, 5.76, 21.889], [0.039, 3.872, 23.288], [1.931, 3.864, 24.695], [1.965, 5.762, 26.084], [0.034, 5.789, 27.475], [3.863, 7.717, 17.83], [5.807, 7.706, 19.201], [5.792, 1.951, 20.554], [3.83, 1.941, 21.933], [3.848, 0.025, 23.281], [5.77, 0.003, 24.671], [5.82, 1.944, 26.112], [3.833, 1.97, 27.508], [3.859, 3.878, 17.79], [5.779, 3.889, 19.141], [5.82, 5.779, 20.536], [3.854, 5.79, 21.914], [3.827, 3.841, 23.306], [5.801, 3.861, 24.641], [5.762, 5.785, 26.106], [3.829, 5.759, 27.503], [0.019, 0.028, 28.89], [1.931, 0.003, 30.31], [1.947, 1.925, 31.667], [0.026, 1.926, 33.015], [0.012, 3.839, 28.92], [1.959, 3.863, 30.316], [1.913, 5.806, 31.647], [-0.004, 5.805, 32.994], [3.847, 7.699, 28.895], [5.8, 7.712, 30.261], [5.783, 1.922, 31.66], [3.838, 1.896, 33.059], [3.852, 3.893, 28.923], [5.772, 3.884, 30.278], [5.818, 5.808, 31.627], [3.87, 5.837, 33.026]]}, "run_times": ["r²SCAN+rVV10 relaxation of a strained layer in VASP, 2 runs (32 atoms): 826 to 1,898 s each on 16 vCPUs (AMD EPYC, Intel Xeon).", "r²SCAN and HSE06 levels of a strained layer in VASP, 2 runs (32 atoms): 1,632 to 2,250 s each on 16 vCPUs (AMD EPYC).", "r²SCAN levels of a strained layer, without and with spin–orbit coupling, in VASP, 2 runs (32 atoms): 770 to 1,048 s each on 16 vCPUs (AMD EPYC).", "r²SCAN relaxation of the superlattice in VASP (96 atoms): 828 s on 60 vCPUs (AMD EPYC)."]}